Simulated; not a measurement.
{"formula": "NiAu2InO6", "space_group": "C2/c", "property": "magnetic ground state among collinear orders", "method": {"name": "r²SCAN+U (U = 2.4 eV on Ni)", "program": "dft", "known_error": "On oxides and halides with a U in our tests, it told rightly whether a magnet has a net moment or is an antiferromagnet in 158 of 184, missed measured ordered moments by 0.3 μB on average, and gave an order to 10 of 11 that really have none. Its competing phases and elements may have used one too. Put on one zero, their energies agreed within 0.13 meV per atom in nine of ten, but about one magnetic run in fifty ended in another state."}, "notes": ["The moments are spins alone, and a site's is that within a sphere whose radius is about 0.4 of its atom's shortest bond.", "A label such as O1 counts that element's sites, in the structure's order.", "The values with spin–orbit coupling rest on a further run, with no atom moved and the spins started along c. All the others leave it out.", "In our tests on oxides, the gap in r²SCAN with a U missed measured ones by 0.5 eV on average, and was about as often too wide as too narrow."], "caution": "Some of these results are doubtful; see the notes after them.", "values": {"magnetic_order": "antiferromagnetic", "kind_of_order_is_decided_in_this_method": true, "net_moment_μB_per_formula_unit": 0.0, "site_moments_μB": {"Ni": [1.03, -1.03], "O1": [0.05, -0.05], "O2": [0.09, -0.09]}, "with_spin_orbit": {"sizes_of_spin_moments_μB": {"Ni": 1.03}}, "without_it_on_the_same_k_points": {"sizes_of_spin_moments_μB": {"Ni": 1.03}}, "list_of_orders": [{"order": "the ground state's order (spins opposed in all of the Ni–Ni pairs at 3.30 Å, none at 6.23 Å and all at 6.89 Å)", "energy_meV_per_magnetic_atom": -2.7}, {"order": "spins opposed in half of the Ni–Ni pairs at 3.30 Å, none at 6.23 Å and half at 6.89 Å", "energy_meV_per_magnetic_atom": -1.6}, {"order": "spins opposed in all of the Ni–Ni pairs at 3.30 Å, half at 6.23 Å and half at 6.89 Å", "energy_meV_per_magnetic_atom": -0.9}, {"order": "spins opposed in half of the Ni–Ni pairs at 3.30 Å, half at 6.23 Å and none at 6.89 Å", "energy_meV_per_magnetic_atom": -0.3}, {"order": "parallel spins", "energy_meV_per_magnetic_atom": 0}]}, "structure": {"cell": {"a": 11.729, "b": 7.213, "c": 5.767, "beta": 103.47}, "sites": [["Ni", "4e", 0, 0.1113, 0.25], ["Au", "8f", 0.247, 0.363, 0.2502], ["In", "4e", 0, 0.6642, 0.25], ["O", "8f", 0.077, 0.3064, 0.1314], ["O", "8f", 0.084, 0.0788, 0.6315], ["O", "8f", 0.1781, 0.3863, 0.7213]], "relaxed_in": "r²SCAN+U (U = 2.4 eV on Ni)", "starting_structure": "a calculated one from the Alexandria database"}, "ground_state": {"method": "r²SCAN+U", "program": "dft", "energy_above_hull_meV_per_atom": 59}, "notes_on_the_results": {"notes": ["By their coarse meshes of k-points, the list's energies can be several meV off.", "The crystal's relaxation moved far from the starting structure.", "Spins are opposed in all of the Ni–Ni pairs at 3.30 Å. The spins form alternating (1 0 −1) layers, 2.8 Å apart.", "This is the lowest state found from 11 collinear starts. The list's distances and energies, per Ni, are from rougher runs with fewer k-points, on the structure relaxed from parallel spins. With the two compared states relaxed and with the full k-points, this state lies 3.0 meV per Ni below parallel spins. The list leaves out further states, from +0.6 up.", "The electrons with a U may settle in several states, and this is the lowest that a search found in this cell. A run that starts from free atoms' orbitals, with high parallel spins, ends instead in another insulating state with moments of 2.0 μB. That lies 68 meV per atom above the lowest state that a search of the orbitals finds, with both on a starting guess that a learned potential had relaxed and DFT hadn't."]}}